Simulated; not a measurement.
{"formula": "Ca2PdInO6", "space_group": "P2_1/c", "property": "relaxed structure and formation energy", "method": {"name": "r²SCAN", "program": "dft", "known_error": "On oxides and halides in our tests, it missed measured formation enthalpies by 0.07 eV per atom and volumes by 1% on average. Its competing phases and elements may have used any of our builds. Put on one zero, their energies agreed within 0.13 meV per atom in nine of ten, but about one magnetic run in fifty ended in another state."}, "notes": ["A learned potential took the relaxation's first steps, and DFT finished it. No distortion of lower symmetry was looked for, except any that an order of spins or orbitals brings, so the crystal may be unstable against one.", "The hull is built from a list of measured and predicted phases of these elements, in the same method. Most of those were relaxed by a learned potential and then loosely by DFT, which in a few left the potential's cell as it was.", "In our tests the cohesive energies of 22 transition metals missed by 0.4 eV per atom on average, and a compound carries its elements' errors in proportion.", "The states at the Fermi level are averaged over about 0.1 eV.", "A label such as O1 counts that element's sites, in the structure's order.", "Our list of phases has no other structure of this formula, so none was compared.", "Without a U, r²SCAN can turn an insulating oxide or halide with moments into a metal.", "r²SCAN can give a metal moments that are too large, or that the real one lacks, and can choose the wrong order."], "values": {"formation_energy_eV_per_atom": -1.881, "energy_above_hull_meV_per_atom": 85, "cohesive_energy_eV_per_atom": 4.65, "band_gap_eV": 0.0, "states_at_fermi_level_per_eV_per_atom": 0.47, "unenhanced_sommerfeld_coefficient_mJ_per_K2_per_mol_of_atoms": 1.1, "density_g_per_cm3": 5.42, "volume_Å3_per_atom": 12.18, "magnetic_order": "ferromagnetic", "kind_of_order_is_decided_in_this_method": true, "net_moment_μB_per_formula_unit": 0.99, "dimensions_of_bonding": 3, "is_polar": false, "nearest_neighbours_Å": {"Pd–O": 1.99, "In–O": 2.13, "Ca–O": 2.3}, "neighbours": {"Ca": "8 O at 2.30 to 2.78 Å [1 more O at 3.31 Å]", "Pd": "6 O at 1.99 Å [PdO₆ octahedron]", "In": "6 O (2 at 2.13, 2 at 2.14 and 2 at 2.17 Å) [InO₆ octahedron]", "O1": "1 Pd at 1.99 Å, 1 In at 2.17 Å and 3 Ca (1 at 2.34, 1 at 2.56 and 1 at 2.78 Å)", "O2": "1 Pd at 1.99 Å, 1 In at 2.14 Å and 3 Ca (1 at 2.33, 1 at 2.58 and 1 at 2.78 Å)", "O3": "1 Pd at 1.99 Å, 1 In at 2.13 Å and 2 Ca at 2.30 and 2.37 Å"}, "shortest_distances_of_other_pairs_Å": {"Ca–In": 3.17, "Ca–Pd": 3.17, "Ca–Ca": 3.83, "Pd–In": 3.9}, "lowest_mixture_of_other_formulas": [{"formula": "CaIn2O4", "space_group": "Pnma", "share_of_atoms": 0.35, "formation_energy_eV_per_atom": -2.264, "structure_is_by_analogy": true}, {"formula": "Ca2PdO4", "space_group": "Pbam", "share_of_atoms": 0.35, "formation_energy_eV_per_atom": -2.14, "structure_is_from": "OQMD"}, {"formula": "CaPdO3", "space_group": "P2_1/m", "share_of_atoms": 0.25, "formation_energy_eV_per_atom": -1.692, "structure_is_by_analogy": true}, {"formula": "O2", "space_group": "C2/m", "share_of_atoms": 0.05, "formation_energy_eV_per_atom": -0.028, "structure_is_from": "the Materials Project"}], "energy_above_that_mixture_meV_per_atom": 85}, "structure": {"cell": {"a": 5.478, "b": 5.696, "c": 9.503, "beta": 124.74}, "sites": [["Ca", "4e", 0.2332, 0.0626, 0.7501], ["Pd", "2a", 0, 0, 0], ["In", "2d", 0.5, 0, 0.5], ["O", "4e", 0.1225, 0.2101, 0.4399], ["O", "4e", 0.2386, 0.6897, 0.4443], ["O", "4e", 0.3505, 0.0409, 0.2396]], "relaxed_in": "r²SCAN", "before_relaxation": {"source": "a calculated one from the Alexandria database", "space_group": "P2_1/c", "cell": {"a": 5.553, "b": 5.769, "c": 9.634, "beta": 124.73}, "sites": [["Ca", "4e", 0.2329, 0.063, 0.7501], ["Pd", "2a", 0, 0, 0], ["In", "2d", 0.5, 0, 0.5], ["O", "4e", 0.12, 0.2086, 0.4374], ["O", "4e", 0.2381, 0.6894, 0.4422], ["O", "4e", 0.3547, 0.0441, 0.24]]}}, "notes_on_the_results": {"notes": ["Through its 8 O, Ca shares faces with 1 Pd and 1 In, edges with 4 Ca, 2 Pd and 2 In, and corners with 6 Ca, 1 Pd and 1 In. Through its 6 O, Pd shares faces with 2 Ca, edges with 4 Ca, and corners with 2 Ca and 6 In. Through its 6 O, In shares faces with 2 Ca, edges with 4 Ca, and corners with 2 Ca and 6 Pd.", "The formation energy is relative to fcc Ca, fcc Pd (ferromagnetic in r²SCAN, unlike the real metal; the moments lower that metal by about 10 meV per Pd atom), tetragonal In and O₂ molecules."]}, "run_times": {"relaxation_and_ground_state": ["The learned potential PET-MAD, first guess at the structure, which DFT may not use (20 atoms): 15 s on 4 vCPUs (AMD EPYC).", "r²SCAN single point (20 atoms, 36 k-points, spin-polarised): 20 s on 4 vCPUs (AMD EPYC).", "r²SCAN single point, 17 runs: from 5 s (20 atoms, 120 k-points, light settings) to 1.8 min (80 atoms, 36 k-points, spin-polarised, light settings) on 16 vCPUs (AMD EPYC), summing to 8.2 min.", "r²SCAN relaxation (20 atoms, 160 k-points, spin-polarised, 5 steps): 29 s on 16 vCPUs (AMD EPYC).", "r²SCAN single point with band energies, 3 runs (20 atoms, 420 k-points, spin-polarised): from 37 s (bands at 22 k-points) to 56 s (bands at 272 k-points) on 16 vCPUs (AMD EPYC), summing to 2.2 min.", "Together these used 2.9 vCPU-hours."]}}